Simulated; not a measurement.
{"formula": "TlMo3Se3", "space_group": "P6_3/m", "property": "orbital make-up of the electronic states", "method": {"name": "r²SCAN, with Löwdin's projections of the states", "program": "our DFT code", "known_error": "In our tests on 61 crystals, our DFT code and VASP agreed within 0.05 eV on a centre and 1 point on a share nine times in ten, but another choice of orbitals often changes a share by 10 to 60% of itself, and typically moves a centre by 0.1 eV, or by 0.3 for an early metal's d and 0.7 for a metal's p."}, "notes": ["Our DFT code projects the states on free atoms' orbitals, made orthogonal by Löwdin's method, and our own script averages over energy, so counts and shares are approximate.", "A shell's centre is the mean energy of the middle 80% of its filled states, over all its element's atoms, and its marks are the means around their 10% and 90% points. Its count includes its share of the bonds, so a formally empty shell has one too.", "Energies are from the Fermi level, and states are counted down to −17 eV. A shell may have gaps between its marks, so its centre is a mean and needn't be a level. Weight in a distant band can pull a mark far out, and the centre too.", "Densities of states are of both spins, and are converged to about 5%, except beside narrow peaks and in dips. Those at the Fermi level are averaged over about 0.1 eV, so beside a steep edge they take in its tail.", "The rest of the states lies in shells that aren't named, such as most elements' outer s, or in no orbital, as between the atoms. Most metals' empty p shells aren't projected on, so their neighbours' counts and shares take in part of that weight.", "These states are calculated without spin–orbit coupling, which would split Se 4p and Tl 6p."], "caution": "The crystal's structure or ground state is in some doubt; see the notes after the results.", "structure": {"cell": {"a": 9.14, "c": 4.492}, "sites": [["Tl", "2c", "1/3", "2/3", 0.25], ["Mo", "6h", 0.0313, 0.1799, 0.25], ["Se", "6h", 0.3598, 0.2957, 0.25]], "relaxed_in": "r²SCAN", "starting_structure": "a calculated one from the Materials Project"}, "values": {"filled_shells": {"Tl 6s": {"electrons_per_atom": 1.9, "centre_eV": -5.93, "lower_mark_eV": -7.2, "upper_mark_eV": -3.0}, "Tl 6p": {"electrons_per_atom": 0.9, "centre_eV": null, "lower_mark_eV": null, "upper_mark_eV": -1.9}, "Mo 4d": {"electrons_per_atom": 5.1, "centre_eV": -3.18, "lower_mark_eV": -6.0, "upper_mark_eV": -1.5}, "Se 4p": {"electrons_per_atom": 4.5, "centre_eV": -3.97, "lower_mark_eV": -6.0, "upper_mark_eV": -1.8}}, "states_at_the_fermi_level_per_eV_per_atom": 0.017, "mean_states_per_eV_per_atom_in_ranges_from_the_fermi_level": {"−1.5 to 0 eV": 0.2, "−0.3 to 0 eV": 0.042, "0 to 0.3 eV": 0.017, "0 to 1.5 eV": 0.66}, "shares_at_the_fermi_level_percent": {"Mo 4d": 81, "Se 4p": 11, "Tl 6p": 6, "the rest": 2}, "states_at_the_fermi_level_per_eV_per_atom_of_its_element": {"Tl 6s": 0.0, "Tl 6p": 0.007, "Mo 4d": 0.032, "Se 4p": 0.004}}, "ground_state": {"method": "r²SCAN", "program": "our DFT code", "energy_above_hull_meV_per_atom": 0, "magnetic_order": "none"}, "notes_on_the_results": {"notes": ["Part of Tl 6p lies far down, among the s bands, which pull its lower mark down to −14.2 eV, and can pull its centre too, which comes out at −5.60 eV, so neither is given as a value.", "Within 1.5 eV of the Fermi level the density of states, per eV and atom and averaged over about 0.1 eV, is highest (1.26) at +1.25 eV. It stays above half of that from +0.73 to +1.48 eV. Unaveraged, it is under 0.002, as in a gap or a very light band, from about −0.17 to +0.17 eV.", "The remaining notes are on the crystal's structure and ground state.", "The ground state's bands, in r²SCAN, touch or overlap only slightly, and that functional can close a real gap."]}, "run_times": {"this_property": ["Our DFT code, r²SCAN single point with density of states (14 atoms, 112 k-points, 1,215-point k-mesh for the density of states): 26 s on 16 vCPUs (AMD EPYC)."]}}